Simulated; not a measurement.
{"formula": "Ag2CdSiTe3S", "space_group": "Cm", "property": "effective masses", "method": {"name": "r²SCAN+rVV10 without spin–orbit coupling or phonons, as the bare bands' conductivity masses, averaged over each edge's carriers at 300 K", "program": "The DFT code and BoltzTraP2 26.3.1", "known_error": "In our tests against HSE06 with spin–orbit coupling, r²SCAN's mean masses were 8% off for the electrons of 12 semiconductors and 13% off for the holes of nine, which were mostly too light."}, "notes": ["A carrier's mass is the harmonic mean over directions.", "The distance to the next band is the least at one k-point, among the states within 0.1 eV of the edge.", "Spin–orbit coupling on its heavy atoms can change the masses markedly.", "Coordinates of k are in the reciprocal axes of the conventional cell.", "The remaining notes are on the crystal's structure and ground state.", "r²SCAN+rVV10 puts Cu's and Ag's filled d levels too high, so such a compound's gap is typically 0.6 to 1.1 eV too narrow, and can close."], "structure": {"cell": {"a": 8.512, "b": 8.705, "c": 7.389, "beta": 124}, "sites": [["Ag", "4b", 0, 0.221, 0], ["Cd", "2a", 0.5042, 0, 0.465], ["Si", "2a", 0.0198, 0, 0.4628], ["Te", "2a", 0.6597, 0, 0.2077], ["Te", "4b", 0.1175, 0.2275, 0.7153], ["S", "2a", 0.1288, 0, 0.2621]], "relaxed_in": "r²SCAN+rVV10", "starting_structure": "a calculated one from the Open Quantum Materials Database"}, "values": {"electron_mass_mₑ": 0.15, "electron_masses_by_direction_mₑ": {"at 9° from the normal to the bc plane": 0.13, "along b": 0.14, "at 9° from c": 0.18}, "electron_density_of_states_mass_mₑ": 0.14, "effective_density_of_conduction_states_at_300_K_per_cm3": 1.3e+18, "conduction_bottom_at": "Γ", "distance_to_the_next_conduction_band_eV": 1.03, "hole_mass_mₑ": 0.61, "hole_masses_by_direction_mₑ": {"at 5° from a": 0.27, "along b": 1.0, "at 5° from the normal to the ab plane": 3.7}, "hole_density_of_states_mass_mₑ": 1.1, "effective_density_of_valence_states_at_300_K_per_cm3": 2.9e+19, "valence_top_at": "zone-boundary point k = (1, 0, −0.5)", "distance_to_the_next_valence_band_eV": 0.19}, "ground_state": {"method": "r²SCAN+rVV10", "program": "dft", "energy_above_hull_meV_per_atom": 63, "magnetic_order": "none"}, "run_times": {"this_property": ["r²SCAN+rVV10 single point with band energies, 5 runs (8 atoms, 100 k-points): from 9 s (bands at 72 k-points) to 21 s (bands at 286 k-points) on 16 vCPUs (AMD EPYC), summing to 76 s.", "r²SCAN+rVV10 single point with band energies (8 atoms, 100 k-points, bands at 18 k-points): 21 s on 4 vCPUs (AMD EPYC).", "BoltzTraP2, band interpolation and Boltzmann transport (8 atoms, 3 bands, 607 irreducible k-points): 30 s on 4 vCPUs (AMD EPYC).", "Together these used 24 vCPU-minutes."]}}